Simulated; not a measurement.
{"formula": "K2SrCdBiSb", "space_group": "Pmc2_1", "property": "electric field gradients and quadrupole couplings", "method": {"name": "r²SCAN+rVV10", "program": "dft", "known_error": "In our tests on 74 crystals, 83 quadrupole couplings of various elements lay typically 10% from the measured ones, and within 25% four times in five, though small ones can be far off."}, "notes": ["The gradients are for atoms at rest. Vzz is the tensor's principal value of largest size. A coupling is the size of eQVzz/h, for the isotope's tabulated quadrupole moment Q (Stone, IAEA, INDC(NDS)-0833, 2021, and for Bi arXiv:2503.19488). A site's number counts its element's sites in the structure's order. The gradients are calculated with harder PAW data than usual, which can change the gradients at elements other than Bi by about a tenth.", "Spin–orbit coupling is left out, which can move the gradients at and beside Bi and Sb. In our tests it moved some heavy elements' by next to nothing, and Bi's in Bi₂Se₃ by over half.", "The remaining notes are on the crystal's structure and ground state.", "The ground state's two gaps alone don't show whether spin–orbit coupling has inverted the bands.", "Without spin–orbit coupling, the gap in r²SCAN+rVV10 of a compound of Pb, Bi or Po can be far wider than the real one, as it is in PbTe and Bi₂Te₃.", "With spin–orbit coupling a gap in r²SCAN+rVV10 is usually too narrow, unless the bands are inverted, so it needn't be nearer the real one than the gap without."], "caution": "Some of these results are doubtful; see the notes after them.", "values": {"sites": {"K1": {"Vzz_1e21_V_per_m2": -1.63, "asymmetry": 0.86, "isotope": "39K", "quadrupole_coupling_size_MHz": 2.38, "highest_NQR_line_MHz": 1.33}, "K2": {"Vzz_1e21_V_per_m2": 1.54, "asymmetry": 0.31, "isotope": "39K", "quadrupole_coupling_size_MHz": 2.24, "highest_NQR_line_MHz": 1.14}, "Sr": {"Vzz_1e21_V_per_m2": 1.91, "asymmetry": 0.22, "isotope": "87Sr", "quadrupole_coupling_size_MHz": 14.1, "highest_NQR_line_MHz": 2.33}, "Cd": {"Vzz_1e21_V_per_m2": -5.19, "asymmetry": 0.81}, "Bi": {"Vzz_1e21_V_per_m2": -46.4, "asymmetry": 0.94, "Vzz_axis": "along a", "isotope": "209Bi", "quadrupole_coupling_size_MHz": 473, "highest_NQR_line_MHz": 72.9}, "Sb": {"Vzz_1e21_V_per_m2": -19.9, "asymmetry": 0.82, "isotope": "121Sb", "quadrupole_coupling_size_MHz": 261, "highest_NQR_line_MHz": 71.1}}}, "structure": {"cell": {"a": 4.98, "b": 9.884, "c": 8.285}, "sites": [["K", "2a", 0, 0.1587, 0], ["K", "2b", 0.5, 0.0754, 0.3212], ["Sr", "2a", 0, 0.4545, 0.3492], ["Cd", "2b", 0.5, 0.3208, 0.6917], ["Bi", "2b", 0.5, 0.3866, 0.0641], ["Sb", "2a", 0, 0.1846, 0.5939]], "relaxed_in": "r²SCAN+rVV10", "starting_structure": "a calculated one from the Open Quantum Materials Database"}, "ground_state": {"method": "r²SCAN+rVV10", "program": "dft", "energy_above_hull_meV_per_atom": 5, "magnetic_order": "none"}, "notes_on_the_results": {"notes": ["By Löwdin's projections, Bi's p orbital along the axis of Vzz holds 1.50 electrons, and the two across it 1.41 each on average. These counts move charge from anions to cations, so they compare only between sites with like neighbours, and to about 0.03 electron. In our tests an imbalance of under 0.2 electron followed the gradient poorly.", "Where the asymmetry is near 1, Vzz's sign and axis say little."]}, "run_times": {"this_property": ["r²SCAN+rVV10 single point with electric field gradients (12 atoms, 108 k-points, 800 eV cutoff): 3.5 min on 4 vCPUs (Intel Xeon).", "r²SCAN+rVV10 single point (12 atoms, 108 k-points): 80 s on 4 vCPUs (Intel Xeon).", "Together these used 19 vCPU-minutes."]}}